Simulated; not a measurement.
{"formula": "Cs2KMoF6", "space_group": "Fm-3m", "property": "Bader charges", "method": {"name": "r²SCAN+U (U = 2.7 eV on Mo), with Bader's analysis of the density", "program": "our DFT code", "known_error": "In our tests on over 100 crystals, our DFT code's and VASP's mean charges of an element differed by 0.01 e in the median, and by about 0.3 e at most, in perchlorates, where our DFT code's match a calculation with all the electrons."}, "notes": ["A Bader charge is not an oxidation state: in a salt it's usually smaller, and in an alloy it also counts how the atoms share the space.", "Our own script averages the atoms' charges, and gives any maximum of the density on a bond between two like atoms of a non-metal or metalloid to those atoms.", "The remaining notes are on the crystal's structure and ground state.", "The gap in r²SCAN+U may be too narrow, but a U on Mo or W can also open a gap in a crystal that is really a metal.", "r²SCAN+U can choose the wrong magnetic order, or give one to a crystal that really has none."], "caution": "The crystal's structure or ground state is in some doubt; see the notes after the results.", "values": {"mean_charges_e": {"Cs": 0.92, "K": 0.89, "Mo": 2.14, "F": -0.81}, "mean_basin_volumes_Å3": {"Cs": 34.9, "K": 17.8, "Mo": 12.4, "F": 16.0}}, "structure": {"cell": {"a": 9.219}, "sites": [["Cs", "8c", 0.25, 0.25, 0.25], ["K", "4a", 0, 0, 0], ["Mo", "4b", 0.5, 0.5, 0.5], ["F", "24e", 0.2758, 0, 0]], "relaxed_in": "r²SCAN+U (U = 2.7 eV on Mo)", "starting_structure": "a calculated one from the Materials Project"}, "ground_state": {"method": "r²SCAN+U", "program": "our DFT code", "energy_above_hull_meV_per_atom": 0, "magnetic_order": "ferromagnetic", "kind_of_order_is_decided_in_this_method": false}, "notes_on_the_results": {"notes": ["The remaining notes are on the crystal's structure and ground state.", "The magnetic order is undecided, since the lowest states are too close to rank with confidence.", "The gap depends on the order: in r²SCAN+U and on the same k-points, another state, with opposed spins and no net moment, has a gap that is 0.09 eV wider."]}, "run_times": {"this_property": ["Our DFT code, r²SCAN+U single point with Bader charges (10 atoms, 6×6×6 k-mesh, spin-polarised): 24 s on 4 vCPUs (AMD EPYC)."]}}